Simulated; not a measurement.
{"formula": "K3LiMn2Br9", "space_group": "P-3m1", "property": "Bader charges", "method": {"name": "r²SCAN+U+rVV10 (U = 1.7 eV on Mn), with Bader's analysis of the density", "program": "our DFT code", "known_error": "In our tests on over 100 crystals, our DFT code's and VASP's mean charges of an element differed by 0.01 e in the median, and by about 0.3 e at most, in perchlorates, where our DFT code's match a calculation with all the electrons."}, "notes": ["Sites are numbered by element in the order of the structure's list, and are given only where an element's atoms differ by 0.05 e or more.", "A Bader charge is not an oxidation state: in a salt it's usually smaller, and in an alloy it also counts how the atoms share the space.", "Our own script averages the atoms' charges, and gives any maximum of the density on a bond between two like atoms of a non-metal or metalloid to those atoms.", "Electrons between the atoms, as in an electride, count as an atom's unless the density has a maximum there.", "The remaining notes are on the crystal's structure and ground state.", "r²SCAN+U+rVV10 can choose the wrong magnetic order, or give one to a crystal that really has none."], "caution": "The crystal's structure or ground state is in some doubt; see the notes after the results.", "values": {"mean_charges_e": {"K": 0.89, "Li": 0.91, "Mn": 1.4, "Br": -0.71}, "charges_of_unlike_sites_e": {"Br1": -0.67, "Br2": -0.73}, "mean_basin_volumes_Å3": {"K": 23.5, "Li": 3.7, "Mn": 11.1, "Br": 36.9}}, "structure": {"cell": {"a": 7.378, "c": 9.085}, "sites": [["K", "1a", 0, 0, 0], ["K", "2d", "1/3", "2/3", 0.3477], ["Li", "1b", 0, 0, 0.5], ["Mn", "2d", "1/3", "2/3", 0.826], ["Br", "3e", 0.5, 0, 0], ["Br", "6i", 0.167, 0.833, 0.6717]], "relaxed_in": "r²SCAN+U+rVV10 (U = 1.7 eV on Mn)", "starting_structure": "a calculated one from the Alexandria database"}, "ground_state": {"method": "r²SCAN+U+rVV10", "program": "our DFT code", "energy_above_hull_meV_per_atom": 54, "magnetic_order": "ferromagnetic"}, "notes_on_the_results": {"notes": ["The remaining notes are on the crystal's structure and ground state.", "The ground state's Fermi level lies about 0.3 eV below a gap of about 2.9 eV, with 1 hole between them for every 15 atoms.", "The crystal comes out as a metal with its U, which suits insulators: a U favours moments, and an order of charges or orbitals that would open a gap can be missed."]}, "run_times": {"this_property": ["Our DFT code, r²SCAN+U+rVV10 single point with Bader charges (15 atoms, 288 k-points, spin-polarised): 55 s on 16 vCPUs (Intel Xeon)."]}}